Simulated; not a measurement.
{"formula": "Pd3Te4", "space_group": "C2/m", "property": "optical response and colour of a metal", "method": {"name": "r²SCAN", "program": "dft", "known_error": "In our tests on 21 metals, its reflectance near 633 nm missed the measured one by 4 percentage points in the median, but by 19 to 28 in copper, TiN and AuAl₂, and in an earlier test by 38 in VN."}, "notes": ["The spectrum is that of independent particles, without local fields or spin–orbit coupling. The free electrons' damping isn't calculated, but taken as 0.1 eV. The transitions between bands are smeared by 0.1 eV, and their lifetimes, which would smooth peaks and dips, are left out.", "A reflectance is a flat surface's at normal incidence, and the colour is that of its mirror reflection in daylight. They and ε are means over polarisations. The film is free-standing and has that mean ε, and the sunlight is AM1.5G. The sphere is far smaller than the wavelength, and a value for a range is a mean over photon energy.", "The lowest plasmon is taken as the first energy at which ε₁ rises through zero with an ε₂ under 2, or under 5 if that zero is sharp. The strongest peak of energy loss can lie far higher. Over 8 eV ε₁ often grazes zero, so the plasmon can be many eV wide, and another zero could have counted. Its energy hasn't been tested against measurement."], "caution": "The crystal's structure or ground state is in some doubt; see the notes after the results.", "structure": {"cell": {"a": 13.255, "b": 4.177, "c": 7.005, "beta": 121.46}, "sites": [["Pd", "2a", 0, 0, 0], ["Pd", "4i", 0.259, 0, 0.2745], ["Te", "4i", 0.1178, 0, 0.4598], ["Te", "4i", 0.3651, 0, 0.0241]], "relaxed_in": "r²SCAN", "starting_structure": "a calculated one from the Alexandria database"}, "values": {"unscreened_plasma_energy_of_free_electrons_eV": 4.1, "least_unscreened_plasma_energy_over_polarisations_eV": 3.68, "polarisation_of_plasmon_and_onset": "in the direction in which the crystal conducts best", "lowest_plasmon_eV": 17.33, "interband_onset_eV": null, "reflectance_percent": {"450 nm": 61, "550 nm": 69, "633 nm": 72, "650 nm": 72}, "permittivity_at_633_nm": {"ε1": -14, "ε2": 15}, "interband_ε2": {"0.5 eV": 97, "0.75 eV": 83, "1 eV": 50, "1.25 eV": 38, "1.5 eV": 28, "2 eV": 15, "3 eV": 6.5, "5 eV": 5.0}, "plasmonic_quality_−ε1/ε2_at_633_nm": 0.91, "colour_CIELAB": {"L*": 87, "a*": -1, "b*": 7, "C*": 7}, "sunlight_absorbed_by_an_opaque_piece_percent": 29, "daylight_through_a_10_nm_film_percent": 30, "width_of_hyperbolic_range_eV": 0.0, "absorption_of_a_small_sphere_in_water_um2_per_um3": {"400 to 700 nm": 25, "700 to 1350 nm": 3.4}, "mean_interband_ε2_from_800_to_2500_nm": 57}, "ground_state": {"method": "r²SCAN", "program": "dft", "energy_above_hull_meV_per_atom": 12, "magnetic_order": "none"}, "notes_on_the_results": {"notes": ["The DFT code found the electrons' ground state again for the spectrum, with its own PAW datasets, at the structure that an earlier build had relaxed. The spectrum's ε₁ includes, at each photon energy, the part from the empty bands above those that are summed, and from the atoms' cores where their datasets allow that.", "The free electrons' plasma energy is 4.10 eV (4.8 at 16° from a, 3.7 at 48° from c and 3.7 along b). The plasmon is given for light polarised in the direction in which the crystal conducts best. That polarisation's ε₁ first rises through zero at 5.50 eV, but with an ε₂ of 4.3 that is too damped to count as a plasmon. With such a loss a zero counts only if its width is under a fifth of its energy, and this one's width is 4.01 eV. The lowest zero that is sharp, or has little loss, is the plasmon at 17.33 eV.", "For light polarised in the direction in which the crystal conducts best, the ε₂ of the transitions between bands is already over 1 at 0.3 eV, the lowest energy that is looked at, so no onset is given. A clear window, in which it stays under 1 just above the plasmon, is looked for only where the plasmon lies under 5 eV.", "At 633 nm, by axis, ε is −18 + 11i at 11° from a, −13 + 16i along b and −11 + 18i at 20° from c. Depending on the polarisation, the reflectance runs from 66 to 79%, a contrast of 13 points.", "The absorption of a small sphere of it in water has no strong, clear peak between 0.5 and 5 eV, but rises to 73 μm² per μm³ by 5 eV. The sphere's plasmon needs ε₁ near −3.5 and a small ε₂.", "From 4.04 eV to 8 eV, the highest that is looked at, ε₁ is negative for one polarisation and positive for another, and that is the widest of several such stretches. But to count as hyperbolic it has to be larger in size than ε₂ in both, and no such range is 0.05 eV wide. Within that stretch it comes nearest at 5.31 eV, where ε is −1.1 + 4.0i nearly perpendicular to the bc plane and 1.5 + 5.3i along b.", "The remaining notes are on the crystal's structure and ground state.", "Learned potentials relaxed some other structures of this formula and put them higher, and DFT didn't calculate them, so one may still be lower."]}, "run_times": {"this_property": ["r²SCAN single point with independent-particle optics (7 atoms, 384 k-points, 64 empty bands, k·p interpolation between 96 of the k-points): 26 s on 16 vCPUs (Intel Xeon)."]}}